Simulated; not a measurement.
{"formula": "Bi(CO3)F", "space_group": "P-62m", "property": "piezoelectric response", "method": {"name": "r²SCAN, from the Berry phases and stresses of strained cells, the Born charges and the vibrations at Γ, at 0 K", "program": "dft", "known_error": "In our tests of r²SCAN on three crystals like wurtzite, d₃₃ was 2 to 20% from the measured one, and a soft crystal's coefficients, or those whose electrons' and atoms' parts largely cancel, can be much further off."}, "notes": ["The values leave out spin–orbit coupling.", "The remaining notes are on the crystal's structure and ground state.", "With spin–orbit coupling a gap in r²SCAN is usually too narrow, so it needn't be nearer the real one than the gap without."], "values": {"largest_longitudinal_e_C_per_m2": null, "largest_longitudinal_d_pC_per_N": null, "largest_shear_d_pC_per_N": null, "size_of_hydrostatic_d_pC_per_N": null, "largest_longitudinal_g_mV_m_per_N": null, "largest_thickness_coupling_k2_percent": null, "largest_shear_thickness_coupling_k2_percent": null, "largest_clamped_film_e31f_C_per_m2": null, "largest_harvesting_figure_GPa": null, "e_C_per_m2": null, "d_pC_per_N": null}, "structure": {"cell": {"a": 7.118, "c": 4.836}, "sites": [["Bi", "3f", 0.3235, 0, 0], ["C", "3g", 0.6077, 0, 0.5], ["O", "3g", 0.4258, 0, 0.5], ["O", "6i", 0.6931, 0, 0.2677], ["F", "1a", 0, 0, 0], ["F", "2c", "1/3", "2/3", 0]], "relaxed_in": "r²SCAN", "starting_structure": "a guess, made by putting other elements into another crystal's structure, and relaxing or resizing it with learned potentials"}, "ground_state": {"method": "r²SCAN", "program": "dft", "energy_above_hull_meV_per_atom": 13, "magnetic_order": "none"}, "notes_on_the_results": {"notes": ["No reliable coefficients were found. A vibration at Γ is imaginary, at 128i cm⁻¹, so in r²SCAN the crystal would distort, unless zero-point motion or heat holds it. The response to a strain is given only at a minimum. That vibration's kinetic energy is 77% O and 18% F. Moving the atoms along the vibration at 128i cm⁻¹ would lower the space group to P31m.", "The remaining notes are on the crystal's structure and ground state.", "Without spin–orbit coupling, a wide gap in r²SCAN of an oxide of Bi is typically within about 10% of the measured edge of absorption."]}, "run_times": {"this_property": ["r²SCAN DFPT Γ-point phonons, permittivity and Born charges with their ground state (18 atoms, 80 k-points, further k-points of its own for the field's response): 31 s on 16 vCPUs (AMD EPYC)."]}}